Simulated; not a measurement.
{"formula": "Na2LiNpO4", "space_group": "P2/m", "property": "refractive index and optical absorption", "method": {"name": "r²SCAN by independent particles, moved to HSE06's gap, without excitons, local fields, phonons or spin–orbit coupling", "program": "dft", "known_error": "We have no test on magnets, and in our tests on 54 other crystals with direct gaps over 1.2 eV, it missed the refractive index measured below the gap by 3% on average."}, "notes": ["Spin–orbit coupling, which is left out, splits a partly filled f shell, and may change the gap and this spectrum markedly.", "The onsets share the error of HSE06's gap. We have no test on such magnets, and in our tests on four magnetic dioxides of actinides HSE06 missed the measured gap by 0.3 eV on average.", "Coordinates of k are in the reciprocal axes of the conventional cell.", "The remaining notes are on the crystal's structure and ground state.", "A partly filled 5f shell has several states in r²SCAN, and a calculation can end in one that is up to 0.1 eV per atom above the lowest, with another gap and another ranking of the magnetic orders.", "The ground state's moments on neptunium are the spins alone, without the orbital moments that spin–orbit coupling brings. The real moments on neptunium, and their order, may be quite different, or they may vanish.", "r²SCAN puts the filled 5f levels of neptunium too high and the empty ones too low, so the real gap may be much wider than r²SCAN's, as it was by 1.5 to 2 eV in our tests of three dioxides.", "r²SCAN can choose the wrong magnetic order, or give one to a crystal that really has none."], "caution": "Some of these results are doubtful; see the notes after them.", "structure": {"cell": {"a": 5.344, "b": 3.444, "c": 5.638, "beta": 105.53}, "sites": [["Na", "1a", 0, 0, 0], ["Na", "1e", 0.5, 0.5, 0], ["Li", "1f", 0, 0.5, 0.5], ["Np", "1g", 0.5, 0, 0.5], ["O", "2m", 0.2722, 0, 0.7234], ["O", "2n", 0.2624, 0.5, 0.2933]], "relaxed_in": "r²SCAN", "starting_structure": "a calculated one from the Alexandria database"}, "values": {"refractive_index_at_long_wavelengths": 1.88, "electronic_permittivity": 3.53, "refractive_index_at_589_nm": 1.94, "refractive_index_at_589_nm_by_polarisation": {"at 52° from c": 1.74, "at 36° from a": 1.95, "along b": 2.12}, "birefringence_at_long_wavelengths": 0.278, "birefringence_at_589_nm": 0.381, "abbe_number": 15, "onset_of_direct_absorption_at_1_per_μm_eV": 3.37, "onset_above_band_gap_eV": 0.04, "onset_of_direct_absorption_at_10_per_μm_eV": 3.37, "direct_absorption_at_589_nm_per_μm": 0, "efficiency_of_an_ideal_solar_cell_0.5_μm_thick_by_direct_absorption_percent": 1.8}, "ground_state": {"method": "r²SCAN", "program": "dft", "energy_above_hull_meV_per_atom": 21, "magnetic_order": "ferromagnetic", "kind_of_order_is_decided_in_this_method": false}, "notes_on_the_results": {"notes": ["Every transition is moved up by 2.08 eV, which makes the least direct gap 3.37 eV, as in HSE06. The band gap in HSE06 is 3.33 eV, and without phonons nothing is absorbed between the two.", "The transition across r²SCAN's least direct gap, at a point near k = (0.01, 0.24, 0.47), is weak: its Kane energy 2|p|²/m is 0.22 eV, as a mean over polarisations. No transition at that point up to 3.0 eV higher has a mean Kane energy of 1 eV. But absorption is strong just above that gap, so the transition across the least direct gap doesn't describe the edge.", "Some polarisation reaches 1 per μm at 3.37 eV, and at 3.86 eV all of them do, a spread of 0.48 eV. The first polarisation lies along b and the last at 30° from a, 90° apart.", "Up to 10 eV, the mean ε₂, smoothed by 0.1 eV, has peaks of 3.7 at 3.5 eV, 1.6 at 6.5 eV, 4.4 at 8.7 eV and 3.9 at 9.6 eV.", "The shift exceeds the gap that it corrects, so the strength of the absorption near the edge is uncertain. Where that absorption is strong, the index is uncertain too, even at long wavelengths. In a magnet one shift for all transitions is crude, and those within an ion's own shell, which colour many such crystals, are missing. With Np, spin–orbit coupling could lower the edge by anything from almost nothing to about 1.2 eV, and no value from this spectrum is corrected for that. If p, d or f levels of Np form a band edge, spin–orbit coupling mixes them, which can brighten a weak or forbidden transition, though not one that parity forbids, and can shrink the spread between polarisations. r²SCAN misplaces the f levels of Np, so the transitions from or to them are unreliable.", "The remaining notes are on the crystal's structure and ground state.", "The magnetic order is undecided, since the lowest states are too close to rank with confidence."]}, "run_times": {"this_property": ["HSE06 single point with band energies, 2 runs (8 atoms, 72 k-points, bands at 7 k-points, spin-polarised): 1.8 to 2.6 min each on 16 vCPUs (Intel Xeon).", "PBEsol+U single point, 2 runs (8 atoms, 45 k-points, spin-polarised): 7 to 25 s each on 4 vCPUs (Intel Xeon).", "PBEsol+U search for the lowest filling of the orbitals (8 atoms, 45 k-points, spin-polarised, light settings): 26 s on 4 vCPUs (Intel Xeon).", "r²SCAN single point with independent-particle optics, 2 runs (8 atoms, 432 k-points, spin-polarised): 21 s (1 k-point for the optics, 23 empty bands) and 2.6 min (35 empty bands, k·p interpolation between the k-points) on 16 vCPUs (Intel Xeon).", "Together these used 2.0 vCPU-hours."]}}